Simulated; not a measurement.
{"formula": "Mg4Pd2CuAu", "space_group": "R-3m", "property": "optical response and colour of a metal", "method": {"name": "r²SCAN", "program": "dft", "known_error": "In our tests on 21 metals, its reflectance near 633 nm missed the measured one by 4 percentage points in the median, but by 19 to 28 in copper, TiN and AuAl₂, and in an earlier test by 38 in VN."}, "notes": ["The spectrum is that of independent particles, without local fields or spin–orbit coupling. The free electrons' damping isn't calculated, but taken as 0.1 eV. The transitions between bands are smeared by 0.1 eV, and their lifetimes, which would smooth peaks and dips, are left out.", "A reflectance is a flat surface's at normal incidence, and the colour is that of its mirror reflection in daylight. They and ε are means over polarisations. The film is free-standing and has that mean ε, and the sunlight is AM1.5G. The sphere is far smaller than the wavelength, and a value for a range is a mean over photon energy. The dip is the lowest clear local minimum from 390 to 750 nm, and its place is only rough.", "The lowest plasmon is taken as the first energy at which ε₁ rises through zero with an ε₂ under 2, or under 5 if that zero is sharp. The strongest peak of energy loss can lie far higher. Over 8 eV ε₁ often grazes zero, so the plasmon can be many eV wide, and another zero could have counted. Its energy hasn't been tested against measurement."], "structure": {"cell": {"a": 4.49, "c": 22.047}, "sites": [["Mg", "6c", 0, 0, 0.1234], ["Mg", "6c", 0, 0, 0.3736], ["Pd", "6c", 0, 0, 0.2514], ["Cu", "3a", 0, 0, 0], ["Au", "3b", 0, 0, 0.5]], "relaxed_in": "r²SCAN", "starting_structure": "a calculated one from the Alexandria database"}, "values": {"unscreened_plasma_energy_of_free_electrons_eV": 7.84, "least_unscreened_plasma_energy_over_polarisations_eV": 7.78, "polarisation_of_plasmon_and_onset": "none, as they are those of the mean ε", "lowest_plasmon_eV": 14.19, "interband_onset_eV": null, "reflectance_percent": {"450 nm": 66, "550 nm": 63, "633 nm": 76, "650 nm": 80}, "permittivity_at_633_nm": {"ε1": -11, "ε2": 6.4}, "dip_in_reflectance": {"wavelength_nm": 550, "reflectance_percent": 63}, "interband_ε2": {"0.5 eV": 45, "0.75 eV": 29, "1 eV": 15, "1.25 eV": 7.4, "1.5 eV": 4.5, "2 eV": 6.0, "3 eV": 5.9, "5 eV": 2.9}, "plasmonic_quality_−ε1/ε2_at_633_nm": 1.7, "colour_CIELAB": {"L*": 85, "a*": 5, "b*": -1, "C*": 5}, "sunlight_absorbed_by_an_opaque_piece_percent": 19, "daylight_through_a_10_nm_film_percent": 37, "width_of_hyperbolic_range_eV": 0.0, "absorption_of_a_small_sphere_in_water_um2_per_um3": {"400 to 700 nm": 25, "700 to 1350 nm": 1.4}, "mean_interband_ε2_from_800_to_2500_nm": 18}, "ground_state": {"method": "r²SCAN", "program": "dft", "energy_above_hull_meV_per_atom": 36, "magnetic_order": "none"}, "notes_on_the_results": {"notes": ["The free electrons' plasma energy is 7.84 eV (7.9 across c and 7.8 along c). The mean ε₁ first rises through zero at 7.88 eV, but with an ε₂ of 2.1 that is too damped to count as a plasmon. With such a loss a zero counts only if its width is under a fifth of its energy, and this one's width is 7.55 eV. The lowest zero that is sharp, or has little loss, is the plasmon at 14.19 eV.", "Up to 8 eV, the mean ε₂ of the transitions between bands has local peaks of 10 at 2.4 eV and 3.8 at 5.5 eV. It is already over 1 at 0.3 eV, the lowest energy that is looked at, so no onset is given. A clear window, in which it stays under 1 just above the plasmon, is looked for only where the plasmon lies under 5 eV.", "Between 0.5 and 5 eV, a small sphere of it in water absorbs with its most prominent peak at 4.72 eV, where its cross-section for each volume is 130 μm² per μm³ and ε is −2.1 + 3.2i. The sphere's plasmon needs ε₁ near −3.5 and a small ε₂.", "From 7.59 eV to 7.93 eV, ε₁ is negative for one polarisation and positive for another. But to count as hyperbolic it has to be larger in size than ε₂ in both, and no such range is 0.05 eV wide. Within that stretch it comes nearest at 7.84 eV, where ε is −0.06 + 2.2i across c and 0.06 + 2.2i along c."]}, "run_times": {"this_property": ["r²SCAN single point with independent-particle optics (8 atoms, 500 k-points, 108 bands, k·p interpolation between the k-points): 74 s on 4 vCPUs (AMD EPYC)."]}}